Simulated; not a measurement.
{"fragment": "Cl", "formula": "Cl", "covered_by": "Cl*, 6 in the cell, or 4.8 a nm²", "face": "tetragonal WSi₂(112)", "about": "Part of a network of reactions for the thermal atomic layer deposition of WSi2 on itself. The slab was cut from the crystal at rev-vdW-DF2's lattice (a = 3.226, c = 7.858 Å), and is 8.4 Å thick, with its lowest 57% of atoms held and Si outermost. In rev-vdW-DF2 it had the lowest surface energy of 19 endings of 9 low-index faces that aren't polar, each in its smallest cell, at chemical potentials midway between those of the film's equilibria with its two neighbouring solids. In rev-vdW-DF2's tests of this slab with Cl, CO and an adatom, a finer k-mesh than the energies' moved an energy of adsorption by up to 0.005 eV (0.3%), a wider cell (where the site was the same) by 0.04 eV (2.4%), and more held layers by 0.09 eV (5.5%), where the percentages are of those energies' mean size. Its outer atoms shift off their symmetric places, in patterns that lie within 0.02 eV a cell of one another. The film is taken to be this form of the crystal, though it may grow in another, or be amorphous.", "method": "Plane-wave PAW DFT in our DFT code. rev-vdW-DF2 made the structures and vibrations, from starts that learned potentials proposed, and r²SCAN+rVV10, optB88-vdW and RPBE are single points on those structures. optB88-vdW is close kin to rev-vdW-DF2, so their agreement shows little. RPBE has no dispersion, so it binds large fragments too weakly, to the slab and to each other. A star marks what is adsorbed. Energies are electronic, with no zero-point energy unless they say so. PET-MAD ran with D3 dispersion. The slab is W24Si60, with its lowest 48 atoms held, in a cell of 1.24 nm² by 25 Å, with a dipole correction. Its k-mesh is 2×2 shifted for structures and 3×3 for energies, which are extrapolated from a Gaussian smearing of 0.2 eV. Each energy had a search for lower electronic states. rev-vdW-DF2's also tested for a magnet, and the other methods have spin only where it found one. In a bond or a structure the slab's atoms are marked (s) and the layer's (l), and z is from the slab's highest atom under the layer alone. Atoms count as bonded within 1.22 times the sum of their covalent radii plus 0.1 Å, and hollows of different stacking aren't told apart. Wavenumbers are with the slab held still, so by the reduced mass the stretch of a bond to one of its atoms is too low, by up to about half where that atom is much the lighter. The layer is held still too, so the stretch of a heavy atom's bond to one of its light atoms can be several times too low. The layer's copies are spectators, and whatever the equation names is added to them. Every structure has that same count, which stay whole on the slab but are arranged anew, and its energy is taken against the layer alone, as its own search arranged it, which needn't be the lowest way. What is added can squeeze the spectators into the rest of a small cell, which can cost more than on a wide face at this coverage. Only a metal atom that is added, bare or in a complex, may bond to spectators, and not if one of its ligands is their like. Any other bond to one counts as another species, and so as another step. Whether such a layer would form, or last at a process's temperature, isn't tested here.", "the_layer_alone_in_rev-vdW-DF2": {"copies_by_their_bonds": {"Cl to 1 Si": 6}}, "known_errors": ["Against 9 binding energies of H, O and small molecules on Ru, Rh and Ir, derived from measurements, the mean absolute error was 0.33 eV (29% of the mean size) in rev-vdW-DF2, 0.49 (43%) in r²SCAN+rVV10, 0.33 (29%) in optB88-vdW and 0.29 (25%) in RPBE. In rev-vdW-DF2, all of them were too strong. RPBE's error is mostly that of NH₃ and two alkanes, which it binds too weakly or not at all. In rev-vdW-DF2, 7 differences between them of over 0.2 eV (0.61 on average) were 25% off, and 100% had the right sign. So rev-vdW-DF2 missed our pass mark (0.2 eV and 25%, with differences under 50% off and 85% right in sign). Trends between faces are barely tested. No measured case had a halogen, a precursor or a large ligand, or was on Mo or a compound.", "That check is of clean faces. Among spectators only two values were checked, water's binding among O on Ru and CO's barrier to burning among O on Rh (with 0.44 of a layer, against the measured 0.5), and the mean absolute error was 0.18 eV (20% of the mean size) in rev-vdW-DF2, 0.33 (37%) in r²SCAN+rVV10, 0.18 (21%) in optB88-vdW and 0.27 (30%) in RPBE. These are too few for a pass.", "A lower arrangement may exist. A fragment that is no step's reactant has seldom had such a start.", "Of 161 random states and tops on covered faces, a search twice as long from another seed found one lower by over 0.1 eV for 29 (18%), by 1.12 eV at most, and only a higher one for 25. It found one for 1 of the 2 that had none.", "In 14 random cases with no spin in the narrower cells, VASP's r²SCAN+rVV10 gave the saddles' heights over their two ends within 0.008 eV of this program's on average (1.0% of their mean size), and 0.04 eV at worst."], "search": "The learned potential PET-MAD relaxed 68 starts, and then 32 changes to the lowest. Another learned potential relaxed the lowest again. DFT relaxed 5 of the proposed structures.", "reaction": "Cl(g) → Cl*", "its_energy_eV": {"covered": {"rev-vdW-DF2": -3.02, "r²SCAN+rVV10": -3.11, "optB88-vdW": -3.07, "RPBE": -2.3, "range": "0.81 eV, 28% of their mean size (0.09 eV without RPBE)", "signs": "agree"}, "clean": {"rev-vdW-DF2": -3.82, "r²SCAN+rVV10": -3.93, "optB88-vdW": -3.8, "RPBE": -3.49}}, "rise_from_the_clean_face_eV": {"rev-vdW-DF2": 0.8, "r²SCAN+rVV10": 0.82, "optB88-vdW": 0.73, "RPBE": 1.19, "range": "0.46 eV, 52% of their mean size (0.09 eV without RPBE)", "signs": "agree"}, "in_rev-vdW-DF2": {"bonded": "Cl to 1 Si and 1 W", "bonded_on_the_clean_face": "Cl to 1 Si", "bonds_to_the_slab_Å": {"Cl1–Si(s)": [2.2], "Cl1–W(s)": [2.55]}, "bader_charge_e": -0.67, "work_function_eV": {"the_layer_alone": 5.74, "with_it": 5.58}, "wavenumbers_cm-1": "114 227 268", "to_the_nearest_spectators_Å": ["Cl1–Cl(l) 3.16", "Cl1–Cl(l) 3.58", "Cl1–Cl(l) 4.74"], "structure_Å": "Cl1 0.00 0.00 0.97; W(s) 0.82 0.82 -1.30; Si(s) -1.22 -1.81 0.66; Cl(l) -1.32 -2.33 2.64; Cl(l) 2.46 2.36 2.09; Cl(l) -3.95 2.38 2.08"}, "notes_on_the_results": {"doubts": ["Cl*, with the layer, moves an atom of the slab by about 1.35 Å, so it doesn't simply lie on the face as that was cut."]}, "run_times": ["a search for a fragment's layers with the learned potential PET-MAD (102 atoms): 2,910 s on 16 vCPUs (AMD EPYC).", "anneals by molecular dynamics, and relaxations with a learned potential, and not DFT (90 atoms): 103 s on one shared H100.", "relaxations with a learned potential, and not DFT, 2 runs (90 to 91 atoms): 1 s each on one shared H100.", "rev-vdW-DF2 relaxation of a slab in our DFT code, 8 runs (90 to 91 atoms): 59 to 170 s each on 16 vCPUs (AMD EPYC, Intel Xeon).", "rev-vdW-DF2 single point on a slab in our DFT code, with a search for lower electronic states, 4 runs (90 to 91 atoms): 26 to 315 s each on 16 vCPUs (AMD EPYC, Intel Xeon).", "a search for a fragment's poses with the learned potential PET-MAD (85 atoms): 104 s on 16 vCPUs (AMD EPYC).", "a search for a fragment's poses among spectators with the learned potential PET-MAD (91 atoms): 321 s on 16 vCPUs (Intel Xeon).", "r²SCAN+rVV10 single point on a slab in our DFT code, with a search for lower electronic states, 2 runs (90 to 91 atoms): 116 to 176 s each on 16 vCPUs (AMD EPYC).", "optB88-vdW single point on a slab in our DFT code, with a search for lower electronic states, 2 runs (90 to 91 atoms): 46 to 84 s each on 16 vCPUs (AMD EPYC, Intel Xeon).", "RPBE single point on a slab in our DFT code, with a search for lower electronic states, 2 runs (90 to 91 atoms): 25 to 36 s each on 16 vCPUs (AMD EPYC).", "rev-vdW-DF2 force constants of an adsorbate by finite differences in our DFT code (91 atoms): 84 s on 16 vCPUs (AMD EPYC)."]}